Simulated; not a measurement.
{"formula": "Cs2HgPb", "space_group": "Cmcm", "property": "Bader charges", "method": {"name": "r²SCAN, with Bader's analysis of the density", "program": "our DFT code", "known_error": "In our tests on over 100 crystals, our DFT code's and VASP's mean charges of an element differed by 0.01 e in the median, and by about 0.3 e at most, in perchlorates, where our DFT code's match a calculation with all the electrons."}, "notes": ["A Bader charge is not an oxidation state: in a salt it's usually smaller, and in an alloy it also counts how the atoms share the space.", "Our own script averages the atoms' charges, and gives any maximum of the density on a bond between two like atoms of a non-metal or metalloid to those atoms.", "The values leave out spin–orbit coupling.", "The remaining notes are on the crystal's structure and ground state.", "Without spin–orbit coupling, the gap in r²SCAN of a compound of Pb, Bi or Po can be far wider than the real one, as it is in PbTe and Bi₂Te₃."], "structure": {"cell": {"a": 12.171, "b": 8.558, "c": 7.379}, "sites": [["Cs", "8g", 0.1663, 0.3321, 0.25], ["Hg", "4a", 0, 0, 0], ["Pb", "4c", 0, 0.745, 0.25]], "relaxed_in": "r²SCAN", "starting_structure": "a calculated one from the Open Quantum Materials Database"}, "values": {"mean_charges_e": {"Cs": 0.67, "Hg": -0.53, "Pb": -0.8}, "mean_basin_volumes_Å3": {"Cs": 46.3, "Hg": 43.6, "Pb": 56.1}}, "ground_state": {"method": "r²SCAN", "program": "our DFT code", "energy_above_hull_meV_per_atom": 0, "magnetic_order": "none"}, "run_times": {"this_property": ["Our DFT code, r²SCAN single point with Bader charges (8 atoms, 5×5×5 k-mesh): 31 s on 4 vCPUs (Intel Xeon)."]}}